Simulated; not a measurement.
{"formula": "TeO2", "space_group": "P4_12_12", "property": "the electronic and static permittivities, Born charges and optical vibrations at Γ", "method": {"name": "the dielectric response, starting from the crystal as relaxed in HSEsol", "program": "our DFT code", "run_in": "HSEsol", "as_run": ["Our DFT code calculated the response to a field and the vibrations at Γ by perturbation theory in HSEsol, for the relaxed crystal. The force constants come from a coarser k-mesh than usual, and are corrected by the change that r²SCAN shows between the two."], "by_quantity": ["birefringence: HSEsol, of the electrons alone, at long wavelengths; in size", "refractive index: HSEsol, of the electrons alone, at long wavelengths"], "in_general": "Perturbation theory gives the electronic permittivity and, except in most magnets, the Born charges. Where it can't take the ground state's functional, another stands in. Harmonic vibrations give the ions' part. Against measurements, r²SCAN's electronic permittivity was typically 5% off (HSE06's 2%), at worst 31% high or 66% low, and the top frequency 3%. Across 120 crystals, r²SCAN's static permittivity was typically 4% off below 20, and 21% above. Our DFT code gives the electrons' response and force constants. A repeat uses VASP. Our own scripts take slopes where runs give only forces or Berry phases, impose symmetry and sum rules, find the modes, and apply Gonze and Lee's formulas."}, "notes": ["Our DFT code calculated the response to a field and the vibrations at Γ by perturbation theory in HSEsol, for the relaxed crystal. The force constants come from a coarser k-mesh than usual, and are corrected by the change that r²SCAN shows between the two."], "structure": {"cell": {"a": 4.785, "c": 7.562}, "sites": [["Te", "4a", 0.0263, 0.0263, 0], ["O", "8b", 0.1414, 0.2573, 0.1859]], "relaxed_in": "HSEsol", "starting_structure": "a measured one from the Crystallography Open Database"}, "values": {"electronic_permittivity": 4.82, "static_permittivity": 20.3, "refractive_index": 2.196, "birefringence": 0.13, "lowest_optical_vibration_at_Γ_in_cm⁻¹": 63, "highest_vibration_at_Γ_without_the_longitudinal_shift_in_cm⁻¹": 811, "highest_vibration_at_Γ_with_the_longitudinal_shift_in_cm⁻¹": 838}, "notes_on_the_results": {"notes": ["Electronic permittivity ε∞, with the ions held: 4.63 in the plane of a and b and 5.21 along c, with a mean of 4.82. Well below the gap and above the vibrations, the mean gives a refractive index of 2.196, and the birefringence is 0.130, with the higher index for a field along c.", "Born charges in e, as means over directions: Te +4.93 (principal values +3.19, +4.84 and +6.75), O −2.46 (principal values −4.47, −1.78 and −1.14).", "Static permittivity, with the ions free and the cell held: 19.6 in the plane of a and b and 21.7 along c, with a mean of 20.3. Of the 15.5 that the ions add to the mean, 4.17 comes from the vibration at 181 cm⁻¹ (kinetic energy 59% Te and 41% O), 3.00 from that at 87 cm⁻¹ (78% Te and 22% O) and 2.58 from that at 303 cm⁻¹ (85% O and 15% Te). The polar vibrations' mean frequency, weighted by what each adds and taken over inverse squares, is 155 cm⁻¹.", "Optical vibrations at Γ, without the longitudinal shift, run from 63 to 811 cm⁻¹, and number 33. The lowest one's kinetic energy is 53% Te and 47% O, and the highest one's 95% O. With the field that a long polar wave brings, the highest frequency in any direction is 838 cm⁻¹."]}, "run_times": {"this_calculation": ["Our DFT code, HSEsol DFPT Γ-point phonons with their ground state (12 atoms, 32 k-points): 7.7 min on 16 vCPUs (AMD EPYC).", "Our DFT code, r²SCAN DFPT Γ-point phonons with their ground state (12 atoms, 32 k-points): 3.1 min on 4 vCPUs (Intel Xeon).", "Our DFT code, r²SCAN DFPT Γ-point phonons with their ground state (12 atoms, 75 k-points): 68 s on 16 vCPUs (AMD EPYC).", "Our DFT code, HSEsol single point (12 atoms, 18 k-points): 14 s on 16 vCPUs (Intel Xeon).", "Our DFT code, HSEsol DFPT permittivity and Born charges with their ground state (12 atoms, 18 k-points, 4×4×4 k-mesh for the field's response in a reduced basis, 18-point k-mesh for the exact exchange in that response): 7.4 min on 16 vCPUs (AMD EPYC).", "Together these used 4.6 vCPU-hours."]}}